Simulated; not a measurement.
{"formula": "CaLa2Si6", "space_group": "P6/mmm", "property": "optical response and colour of a metal", "method": {"name": "r²SCAN", "program": "dft", "known_error": "In our tests on 21 metals, its reflectance near 633 nm missed the measured one by 4 percentage points in the median, but by 19 to 28 in copper, TiN and AuAl₂, and in an earlier test by 38 in VN."}, "notes": ["The spectrum is that of independent particles, without local fields or spin–orbit coupling. The free electrons' damping isn't calculated, but taken as 0.1 eV. The transitions between bands are smeared by 0.1 eV, and their lifetimes, which would smooth peaks and dips, are left out.", "A reflectance is a flat surface's at normal incidence, and the colour is that of its mirror reflection in daylight. They and ε are means over polarisations. The film is free-standing and has that mean ε, and the sunlight is AM1.5G. The sphere is far smaller than the wavelength, and a value for a range is a mean over photon energy.", "r²SCAN misplaces the f levels of La, so the transitions from or to them are unreliable.", "The lowest plasmon is taken as the first energy at which ε₁ rises through zero with an ε₂ under 2, or under 5 if that zero is sharp. The strongest peak of energy loss can lie far higher. Over 8 eV ε₁ often grazes zero, so the plasmon can be many eV wide, and another zero could have counted. Its energy hasn't been tested against measurement."], "values": {"unscreened_plasma_energy_of_free_electrons_eV": 5.36, "least_unscreened_plasma_energy_over_polarisations_eV": 3.53, "polarisation_of_plasmon_and_onset": "across c", "lowest_plasmon_eV": 14.11, "interband_onset_eV": null, "reflectance_percent": {"450 nm": 49, "550 nm": 57, "633 nm": 64, "650 nm": 65}, "permittivity_at_633_nm": {"ε1": -11, "ε2": 11}, "interband_ε2": {"0.5 eV": 83, "0.75 eV": 51, "1 eV": 38, "1.25 eV": 34, "1.5 eV": 19, "2 eV": 10, "3 eV": 8.8, "5 eV": 8.3}, "plasmonic_quality_−ε1/ε2_at_633_nm": 1.0, "colour_CIELAB": {"L*": 81, "a*": 2, "b*": 8, "C*": 9}, "sunlight_absorbed_by_an_opaque_piece_percent": 34, "daylight_through_a_10_nm_film_percent": 39, "width_of_hyperbolic_range_eV": 0.0, "absorption_of_a_small_sphere_in_water_um2_per_um3": {"400 to 700 nm": 21, "700 to 1350 nm": 4.5}, "mean_interband_ε2_from_800_to_2500_nm": 42}, "structure": {"cell": {"a": 7.103, "c": 4.395}, "sites": [["Ca", "1a", 0, 0, 0], ["La", "2c", "1/3", "2/3", 0], ["Si", "6k", 0.333, 0, 0.5]], "relaxed_in": "r²SCAN", "starting_structure": "a calculated one from the Alexandria database"}, "ground_state": {"method": "r²SCAN", "program": "dft", "energy_above_hull_meV_per_atom": 51, "magnetic_order": "none"}, "notes_on_the_results": {"notes": ["The free electrons' plasma energy is 5.36 eV (6.1 across c and 3.5 along c). The plasmon is given for light polarised across c, where the crystal conducts best. That polarisation's ε₁ first rises through zero at 3.64 eV, but with an ε₂ of 9.9 that is too damped to count as a plasmon. The lowest zero that is sharp, or has little loss, is the plasmon at 14.11 eV.", "Up to 8 eV, the mean ε₂ of the transitions between bands has a local peak of 12 at 3.8 eV. For light polarised across c, the ε₂ of the transitions between bands is already over 1 at 0.3 eV, the lowest energy that is looked at, so no onset is given. A clear window, in which it stays under 1 just above the plasmon, is looked for only where the plasmon lies under 5 eV.", "At 633 nm, by axis, ε is −17 + 12i across c and 1.2 + 8.7i along c. Depending on the polarisation, it reflects 78% across c and 37% along c, a contrast of 41 points.", "The absorption of a small sphere of it in water has no strong, clear peak between 0.5 and 5 eV, but rises to 64 μm² per μm³ by 5 eV. The sphere's plasmon needs ε₁ near −3.5 and a small ε₂.", "From 1.87 eV to 3.64 eV, ε₁ is negative for one polarisation and positive for another, and that is the widest of several such stretches. But to count as hyperbolic it has to be larger in size than ε₂ in both, and no such range is 0.05 eV wide. Within that stretch it comes nearest at 2.72 eV, where ε is −5.6 + 8.2i across c and 5.9 + 9.1i along c."]}, "run_times": {"this_property": ["r²SCAN single point with independent-particle optics (9 atoms, 360 k-points, 114 bands, k·p interpolation between the k-points): 66 s on 4 vCPUs (AMD EPYC)."]}}